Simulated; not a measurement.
{"formula": "RbNpTiO5", "space_group": "C2/c", "property": "Bader charges", "method": {"name": "r²SCAN+U (U = 1 eV on Np and 1.4 eV on Ti), with Bader's analysis of the density", "program": "our DFT code", "known_error": "In our tests on over 100 crystals, our DFT code's and VASP's mean charges of an element differed by 0.01 e in the median, and by about 0.3 e at most, in perchlorates, where our DFT code's match a calculation with all the electrons."}, "notes": ["Sites are numbered by element in the order of the structure's list, and are given only where an element's atoms differ by 0.05 e or more.", "A Bader charge is not an oxidation state: in a salt it's usually smaller, and in an alloy it also counts how the atoms share the space.", "Our own script averages the atoms' charges, and gives any maximum of the density on a bond between two like atoms of a non-metal or metalloid to those atoms.", "The values leave out spin–orbit coupling.", "The remaining notes are on the crystal's structure and ground state.", "The ground state's moments on neptunium are the spins alone, without the orbital moments that spin–orbit coupling brings. The real moments on neptunium, and their order, may be quite different, or they may vanish.", "r²SCAN+U can choose the wrong magnetic order, or give one to a crystal that really has none."], "caution": "The crystal's structure or ground state is in some doubt; see the notes after the results.", "values": {"mean_charges_e": {"Rb": 0.86, "Np": 2.78, "Ti": 2.28, "O": -1.18}, "charges_of_unlike_sites_e": {"O1": -1.11, "O2": -1.19, "O3": -1.21}, "mean_basin_volumes_Å3": {"Rb": 24.9, "Np": 15.4, "Ti": 8.6, "O": 17.3}}, "structure": {"cell": {"a": 7.59, "b": 9.923, "c": 7.994, "beta": 115.62}, "sites": [["Rb", "4e", 0, 0.3357, 0.25], ["Np", "4a", 0, 0, 0], ["Ti", "4e", 0, 0.6933, 0.25], ["O", "4e", 0, 0.0588, 0.25], ["O", "8f", 0.0846, 0.1967, 0.6095], ["O", "8f", 0.1951, 0.4165, 0.895]], "relaxed_in": "r²SCAN+U (U = 1 eV on Np and 1.4 eV on Ti)", "starting_structure": "a calculated one from the Alexandria database"}, "ground_state": {"method": "r²SCAN+U", "program": "our DFT code", "energy_above_hull_meV_per_atom": 85, "magnetic_order": "ferromagnetic", "kind_of_order_is_decided_in_this_method": false}, "notes_on_the_results": {"notes": ["The remaining notes are on the crystal's structure and ground state.", "The magnetic order is undecided, since the lowest states are too close to rank with confidence."]}, "run_times": {"this_property": ["Our DFT code, r²SCAN+U single point with Bader charges (16 atoms, 160 k-points, spin-polarised): 48 s on 16 vCPUs (Intel Xeon)."]}}